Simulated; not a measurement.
{"formula": "Y7RuS5", "space_group": "Cmc2_1", "property": "Bader charges", "method": {"name": "r²SCAN, with Bader's analysis of the density", "program": "our DFT code", "known_error": "In our tests on over 100 crystals, our DFT code's and VASP's mean charges of an element differed by 0.01 e in the median, and by about 0.3 e at most, in perchlorates, where our DFT code's match a calculation with all the electrons."}, "notes": ["Sites are numbered by element in the order of the structure's list, and are given only where an element's atoms differ by 0.05 e or more.", "A Bader charge is not an oxidation state: in a salt it's usually smaller, and in an alloy it also counts how the atoms share the space.", "Our own script averages the atoms' charges, and gives any maximum of the density on a bond between two like atoms of a non-metal or metalloid to those atoms.", "Electrons between the atoms, as in an electride, count as an atom's unless the density has a maximum there."], "values": {"mean_charges_e": {"Y": 1.61, "Ru": -2.97, "S": -1.66}, "charges_of_unlike_sites_e": {"Y1": 1.4, "Y2": 1.77, "Y3": 1.75, "Y4": 1.52, "Y5": 1.44, "Y6": 1.74, "Y7": 1.66, "S1": -1.61, "S2": -1.69, "S3": -1.74, "S4": -1.64, "S5": -1.63}, "mean_basin_volumes_Å3": {"Y": 16.8, "Ru": 40.4, "S": 27.0}}, "structure": {"cell": {"a": 3.855, "b": 12.867, "c": 23.615}, "sites": [["Y", "4a", 0, 0.0398, 0], ["Y", "4a", 0, 0.1312, 0.2831], ["Y", "4a", 0, 0.1446, 0.7121], ["Y", "4a", 0, 0.2984, 0.0699], ["Y", "4a", 0, 0.3107, 0.9289], ["Y", "4a", 0, 0.3989, 0.3671], ["Y", "4a", 0, 0.4176, 0.6399], ["Ru", "4a", 0, 0.308, 0.4907], ["S", "4a", 0, 0.0452, 0.3885], ["S", "4a", 0, 0.0567, 0.6076], ["S", "4a", 0, 0.218, 0.1776], ["S", "4a", 0, 0.231, 0.8196], ["S", "4a", 0, 0.4911, 0.2507]], "relaxed_in": "r²SCAN", "starting_structure": "a calculated one from the Alexandria database"}, "ground_state": {"method": "r²SCAN", "program": "our DFT code", "energy_above_hull_meV_per_atom": 4, "magnetic_order": "none"}, "run_times": {"this_property": ["Our DFT code, r²SCAN single point with Bader charges (26 atoms, 216 k-points): 53 s on 16 vCPUs (AMD EPYC)."]}}